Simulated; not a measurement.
{"formula": "MnPt4Zn3", "space_group": "I4/mmm", "property": "surface energy and work function", "of": {"face": "(1 0 1)", "termination": "half a plane of Zn, with Pt at 0.49 Å, Zn at 0.97 Å, Pt at 1.45 Å and Mn at 1.94 Å beneath it as cut"}, "method": {"name": "r²SCAN on a slab", "program": "dft", "known_error": "In our r²SCAN tests on four faces of Fe and Ni, work functions were 0.25 to 1.0 eV too low, and Fe's mean surface energy matched measurement; other magnets' are untested."}, "notes": ["The slab was started in the crystal's magnetic order, and no other was tried at the face.", "The surface stress is rough: in our test on one face of a metal, it went from 0.8 to 1.9 N/m with the mesh and the thickness.", "The moments are sizes, for each element's outermost atoms, however deep those lie. Each is within a sphere whose radius is about 0.4 of its atom's shortest bond, so a change in that bond at the face changes the value by that alone.", "The cut leaves half of one plane on each side, and a face that ends in a whole plane can have very different values.", "The slab is bare and stoichiometric. A learned potential (PET-OMat) chose its cut and starting positions, from which r²SCAN relaxed it. A reconstruction may have been missed, and no other thickness was tried.", "The values leave out spin–orbit coupling.", "The remaining notes are on the crystal's structure and ground state.", "r²SCAN can give a metal moments that are too large, or that the real one lacks, and can choose the wrong order."], "structure": {"cell": {"a": 4.045, "c": 14.011}, "sites": [["Mn", "2a", 0, 0, 0], ["Pt", "8g", 0, 0.5, 0.1268], ["Zn", "2b", 0, 0, 0.5], ["Zn", "4e", 0, 0, 0.2507]], "relaxed_in": "r²SCAN", "starting_structure": "a calculated one from the Alexandria database", "slab": {"atoms": 96, "thickness_A": 11.7, "surface_cell": {"a": 8.09, "b": 14.58, "gamma": 90.0}}}, "values": {"surface_energy_J_per_m2": 1.91, "work_function_eV": 4.71, "tensile_surface_stress_averaged_over_directions_N_per_m": 1.8, "outer_atoms_move_out_from_slab_middle_A": {"Zn": -0.18}, "moment_within_spheres_of_topmost_atoms_μB": {"Mn": 4.14}, "their_moment_within_spheres_in_the_crystal_μB": {"Mn": 4.03}}, "ground_state": {"method": "r²SCAN", "program": "dft", "energy_above_hull_meV_per_atom": 3, "magnetic_order": "antiferromagnetic"}, "notes_on_the_results": {"notes": ["The cut breaks 27.1 Pt–Zn (2.65 to 2.69 Å), 13.6 Pt–Pt (2.86 Å), 6.8 Mn–Pt (2.69 Å), 6.8 Mn–Zn (2.86 Å) and 6.8 Zn–Zn (2.86 Å) bonds per nm², for the two new faces together.", "Another cut of this face gives 1.94 J/m², as the mean of its two sides."]}, "run_times": {"this_property": ["The learned potential PET-OMat, first guess at the structure, which DFT may not use (16 atoms): 10 s on 4 vCPUs (AMD EPYC).", "The learned potential PET-OMat, screening and relaxations of candidate slabs, 3 runs (at most 96 atoms): from 38 s (1 face) to 2.2 min (13 faces) on 16 vCPUs, summing to 3.8 min.", "r²SCAN relaxation in a fixed cell, 4 runs (spin-polarised, cell with vacuum): from 1.9 min (32 atoms, 49 k-points, 4 steps) to 15 min (96 atoms, 15 k-points, 5 steps) on 16 vCPUs (Intel Xeon), summing to 24 min.", "r²SCAN single point, 8 runs (spin-polarised): from 33 s (32 atoms, 500 k-points) to 6.2 min (96 atoms, 28 k-points, cell with vacuum) on 16 vCPUs, summing to 20 min.", "Together these used 13 vCPU-hours.", "These runs were for 4 cuts of its faces together."]}}